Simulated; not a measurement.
{"formula": "CuNbN2", "space_group": "R-3m", "property": "core-level shift in X-ray photoemission", "of": {"line": "Cu 2p", "reference": "copper, in space group 225"}, "method": {"name": "r²SCAN without spin–orbit coupling, with a core electron taken out of one atom in a supercell of 64 atoms, and the valence electrons relaxed (ΔSCF). Our own script subtracts the reference crystal's result", "program": "VASP 6.6.1, with our DFT code and pydefect 0.10.1 for a charged supercell's images", "known_error": "In our tests on 31 lines of mostly covalent crystals with a gap and no oxygen or halogen, it missed the measured shifts by 0.3 eV on average, usually too high, and by about 0.9 in diamond, AlN and ZnS, while in ionic oxides most shifts were about 1 eV too high."}, "notes": ["The hole leaves the supercell charged. The screening part includes a correction of +0.14 eV for its periodic images, with the electrons' permittivity of 13.8 to 17.9 that our DFT code gives in r²SCAN.", "Counted from the valence band's top, as the known error's measurements of such crystals are too, a shift tells as much of that top as of the atom's charge. Counted from the Fermi level, as most spectra are, the line would lie higher by up to that top's real distance from the conduction band. The top is r²SCAN's, whose error differs between kinds of state, so a small shift between two crystals with unlike tops may be the functional's.", "A positive shift is a higher binding energy than the reference's. The initial-state part is from the level's depth in the ground state, and the screening part is positive where the hole is screened less well than in the reference. Satellites, vibrations and surfaces are left out.", "The level's depth is from the crystal's own cell, and the screening part from two runs of the supercell with the same settings, with the hole and without. There the hole's atom is a species of its own, and the others may have softer PAW files.", "The reference was calculated at its measured structure."], "caution": "The crystal's structure or ground state is in some doubt; see the notes after the results.", "structure": {"cell": {"a": 3.145, "c": 17.35}, "sites": [["Cu", "3a", 0, 0, 0], ["Nb", "3b", 0, 0, 0.5], ["N", "6c", 0, 0, 0.1058]], "relaxed_in": "r²SCAN", "starting_structure": "a calculated one from the Materials Cloud three-dimensional crystals database, as copied in the data set Massive Atomic Diversity"}, "values": {"binding_energy_from_the_valence_band_top_eV": 932.3, "binding_energy_shift_eV": -0.4, "initial_state_part_eV": -0.86, "screening_part_eV": 0.45, "counted_from": "the valence band's top", "reference_counted_from": "the Fermi level"}, "ground_state": {"method": "r²SCAN", "program": "our DFT code", "energy_above_hull_meV_per_atom": 137, "magnetic_order": "none"}, "notes_on_the_results": {"notes": ["The remaining notes are on the crystal's structure and ground state.", "In r²SCAN, a gap as narrow as this crystal's is often half the real one, or less."]}, "run_times": {"this_property": ["Our DFT code, r²SCAN DFPT permittivity and Born charges with their ground state (4 atoms, 722 k-points, 1,728-point k-mesh for the density and further k-points of its own for the field's response): 88 s on 4 vCPUs (Intel Xeon).", "pydefect, image-charge correction: 2 s on 4 vCPUs (AMD EPYC).", "Its runs, timed or not, include those on its reference."]}}